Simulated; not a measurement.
{"material": "amorphous Hf₂Y₂O₇ on GaN", "family": "amorphous insulators on GaN and silicon carbide", "design": {"channel": "GaN", "host": "Y", "guest": "Hf", "share": 0.5, "nitrogen": 0}, "what": "one periodic stack of amorphous Hf₂Y₂O₇ and GaN(0001), with two interfaces", "formula": "Ga120Hf18Y18H18N120O72", "method": "Quenched from the melt with the learned potential PET-MAD, and partly relaxed in r²SCAN with the channel's inner planes held. The barriers use this stack's line-up, HSE06 edges for the channel, and dielectric-dependent PBE0 edges for the vibrating glass. The channel is two mirrored halves, whose backs are capped with hydrogen and face each other across a gap.", "check_against_measurements": {"summary": "Barriers for holes were compared with 18 photoemission values from three groups, mostly of simple oxides on GaN. A change of insulator within one group's values was 0.63 eV off, against 1.03 eV for predicting no change, but among the metal oxides alone it was hardly better than predicting no change. Barriers for electrons failed the same check (1.6 eV off, no better than no change), and oxynitrides, the interface's own dipole and the other properties are unchecked.", "properties": {"barrier for holes": {"bar": "missed, with an error in a change of 0.63 eV, where 0.5 was allowed and predicting no change gives 1.03", "least_change_taken_as_resolved": "0.65 eV"}}, "failed": {"barrier for electrons": "an error in a change of 1.63 eV, against a bar of 0.50 and 1.60 for predicting no change"}}, "known_limit": "Against 12 measured cases on GaN and SiC, ten of this method's conduction edges were within about 0.8 eV, as often high as low. MgO's was about 3 eV too low, and that of an oxide of Al and Ti 1.5 eV too high. So a change in the barrier for electrons between insulators was no better than predicting none.", "caveats": ["By our own rule, a cell is partly crystallised if its cations' strongest Bragg peak is over half a perfect crystal's. Glassy ones have 0.15 to 0.4 of it, and some lie between.", "The hybrid's gaps of these glasses can miss those of real films by about 2 eV either way. Silica's is 9.9 eV against a measured 8.9 (Afanas'ev and Stesmans, 2000), and MgO's barriers on GaN are 2.3 eV for holes and 0.1 for electrons, against a measured 1.2 and 2.8 (Supardan and colleagues, 2019)."], "against_photoemission": "This very pair wasn't compared. In the check's HfO₂ on GaN, the barrier for holes is 0.31 eV above the median of 2 series of measurements (whose values span 1.3 eV). This design may miss by another amount.", "quench_ps": 13.8, "partly_crystallised": false, "strongest_bragg_peak_of_the_cations": 0.292, "barriers_ev": {"electrons": 1.803, "holes": 1.227}, "r2scan_gap_at_one_k_point_ev": 2.354, "largest_force_left_ev_angstrom": 0.047, "structure_from_learned_potential": {"lattice_angstrom": [[9.567, 5.524, 0.0], [-9.567, 5.524, 0.0], [0.0, 0.0, 45.097]], "sites_fractional": [["Ga", 0.9971, 0.4975, 0.6213], ["Ga", 0.1652, 0.8327, 0.621], ["Ga", 0.0003, 0.9991, 0.6215], ["Ga", 0.1671, 0.3306, 0.6229], ["Ga", 0.3271, 0.6621, 0.6193], ["Ga", 0.3337, 0.1636, 0.6221], ["Ga", 0.4998, 0.5112, 0.6234], ["Ga", 0.6731, 0.838, 0.6236], ["Ga", 0.4957, 0.9933, 0.6216], ["Ga", 0.6681, 0.3365, 0.6225], ["Ga", 0.8351, 0.6638, 0.6229], ["Ga", 0.8373, 0.1672, 0.6224], ["N", 0.1618, 0.6657, 0.607], ["N", 0.3333, 0.9978, 0.607], ["N", 0.1675, 0.1649, 0.6084], ["N", 0.3306, 0.4971, 0.6069], ["N", 0.5006, 0.8292, 0.6083], ["N", 0.5004, 0.3385, 0.6096], ["N", 0.6715, 0.6708, 0.6089], ["N", 0.8355, 0.0018, 0.6075], ["N", 0.6655, 0.1651, 0.6096], ["N", 0.8324, 0.4985, 0.6073], ["N", 0.9984, 0.8321, 0.6076], ["N", 0.0008, 0.3324, 0.6078], ["Ga", 0.1656, 0.6666, 0.564], ["Ga", 0.3334, 0.9998, 0.5642], ["Ga", 0.1668, 0.1666, 0.5648], ["Ga", 0.3331, 0.4989, 0.5642], ["Ga", 0.5008, 0.833, 0.5647], ["Ga", 0.5002, 0.3346, 0.5655], ["Ga", 0.6675, 0.6673, 0.5653], ["Ga", 0.8334, 0.0, 0.5645], ["Ga", 0.6668, 0.1667, 0.5652], ["Ga", 0.8332, 0.5, 0.5644], ["Ga", 0.9994, 0.833, 0.5645], ["Ga", 0.0003, 0.3331, 0.5647], ["N", 0.0, 0.5, 0.5504], ["N", 0.1667, 0.8333, 0.5504], ["N", 0.0, 0.0, 0.5504], ["N", 0.1667, 0.3333, 0.5504], ["N", 0.3333, 0.6667, 0.5504], ["N", 0.3333, 0.1667, 0.5504], ["N", 0.5, 0.5, 0.5504], ["N", 0.6667, 0.8333, 0.5504], ["N", 0.5, 0.0, 0.5504], ["N", 0.6667, 0.3333, 0.5504], ["N", 0.8333, 0.6667, 0.5504], ["N", 0.8333, 0.1667, 0.5504], ["Ga", 0.0, 0.5, 0.507], ["Ga", 0.1667, 0.8333, 0.507], ["Ga", 0.0, 0.0, 0.507], ["Ga", 0.1667, 0.3333, 0.507], ["Ga", 0.3333, 0.6667, 0.507], ["Ga", 0.3333, 0.1667, 0.507], ["Ga", 0.5, 0.5, 0.507], ["Ga", 0.6667, 0.8333, 0.507], ["Ga", 0.5, 0.0, 0.507], ["Ga", 0.6667, 0.3333, 0.507], ["Ga", 0.8333, 0.6667, 0.507], ["Ga", 0.8333, 0.1667, 0.507], ["N", 0.1667, 0.6667, 0.4928], ["N", 0.3333, 1.0, 0.4928], ["N", 0.1667, 0.1667, 0.4928], ["N", 0.3333, 0.5, 0.4928], ["N", 0.5, 0.8333, 0.4928], ["N", 0.5, 0.3333, 0.4928], ["N", 0.6667, 0.6667, 0.4928], ["N", 0.8333, 1.0, 0.4928], ["N", 0.6667, 0.1667, 0.4928], ["N", 0.8333, 0.5, 0.4928], ["N", 0.0, 0.8333, 0.4928], ["N", 1.0, 0.3333, 0.4928], ["Ga", 0.1667, 0.6667, 0.4494], ["Ga", 0.3333, 1.0, 0.4494], ["Ga", 0.1667, 0.1667, 0.4494], ["Ga", 0.3333, 0.5, 0.4494], ["Ga", 0.5, 0.8333, 0.4494], ["Ga", 0.5, 0.3333, 0.4494], ["Ga", 0.6667, 0.6667, 0.4494], ["Ga", 0.8333, 1.0, 0.4494], ["Ga", 0.6667, 0.1667, 0.4494], ["Ga", 0.8333, 0.5, 0.4494], ["Ga", 0.0, 0.8333, 0.4494], ["Ga", 1.0, 0.3333, 0.4494], ["N", 0.0, 0.5, 0.4352], ["N", 0.1667, 0.8333, 0.4352], ["N", 0.0, 0.0, 0.4352], ["N", 0.1667, 0.3333, 0.4352], ["N", 0.3333, 0.6667, 0.4352], ["N", 0.3333, 0.1667, 0.4352], ["N", 0.5, 0.5, 0.4352], ["N", 0.6667, 0.8333, 0.4352], ["N", 0.5, 0.0, 0.4352], ["N", 0.6667, 0.3333, 0.4352], ["N", 0.8333, 0.6667, 0.4352], ["N", 0.8333, 0.1667, 0.4352], ["Ga", 0.0, 0.5, 0.3918], ["Ga", 0.1667, 0.8333, 0.3918], ["Ga", 0.0, 0.0, 0.3918], ["Ga", 0.1667, 0.3333, 0.3918], ["Ga", 0.3333, 0.6667, 0.3918], ["Ga", 0.3333, 0.1667, 0.3918], ["Ga", 0.5, 0.5, 0.3918], ["Ga", 0.6667, 0.8333, 0.3918], ["Ga", 0.5, 0.0, 0.3918], ["Ga", 0.6667, 0.3333, 0.3918], ["Ga", 0.8333, 0.6667, 0.3918], ["Ga", 0.8333, 0.1667, 0.3918], ["N", 0.1667, 0.6667, 0.3776], ["N", 0.3333, 1.0, 0.3776], ["N", 0.1667, 0.1667, 0.3776], ["N", 0.3333, 0.5, 0.3776], ["N", 0.5, 0.8333, 0.3776], ["N", 0.5, 0.3333, 0.3776], ["N", 0.6667, 0.6667, 0.3776], ["N", 0.8333, 1.0, 0.3776], ["N", 0.6667, 0.1667, 0.3776], ["N", 0.8333, 0.5, 0.3776], ["N", 0.0, 0.8333, 0.3776], ["N", 1.0, 0.3333, 0.3776], ["H", 0.3333, 1.0, 0.355], ["H", 0.1667, 0.1667, 0.355], ["H", 0.3333, 0.5, 0.355], ["H", 0.5, 0.8333, 0.355], ["H", 0.6667, 0.6667, 0.355], ["H", 0.6667, 0.1667, 0.355], ["H", 0.8333, 0.5, 0.355], ["H", 0.0, 0.8333, 0.355], ["H", 1.0, 0.3333, 0.355], ["Ga", 0.0042, 0.5108, 0.9978], ["Ga", 0.176, 0.8419, 0.9997], ["Ga", 0.0008, 0.998, 0.998], ["Ga", 0.1678, 0.3374, 0.9988], ["Ga", 0.3361, 0.6705, 0.002], ["Ga", 0.3326, 0.1723, 0.0013], ["Ga", 0.4988, 0.4988, 0.9976], ["Ga", 0.6629, 0.8377, 0.9995], ["Ga", 0.4982, 0.0017, 0.0026], ["Ga", 0.667, 0.3323, 0.9989], ["Ga", 0.8318, 0.667, 0.9984], ["Ga", 0.8342, 0.1688, 0.0079], ["N", 0.1699, 0.6729, 0.0146], ["N", 0.335, 0.0079, 0.0158], ["N", 0.1619, 0.1686, 0.0135], ["N", 0.3344, 0.5005, 0.014], ["N", 0.5003, 0.8365, 0.016], ["N", 0.5022, 0.3364, 0.0143], ["N", 0.6647, 0.6695, 0.0123], ["N", 0.8351, 0.001, 0.0141], ["N", 0.6673, 0.1676, 0.0152], ["N", 0.8345, 0.5013, 0.0133], ["N", 0.0015, 0.8324, 0.0133], ["N", 0.0015, 0.3392, 0.013], ["Ga", 0.167, 0.6679, 0.0575], ["Ga", 0.3327, 0.0006, 0.0583], ["Ga", 0.1656, 0.1666, 0.0571], ["Ga", 0.3344, 0.4999, 0.0573], ["Ga", 0.5002, 0.8335, 0.0584], ["Ga", 0.5005, 0.3342, 0.0573], ["Ga", 0.6662, 0.6663, 0.0565], ["Ga", 0.8337, 0.998, 0.0581], ["Ga", 0.6651, 0.1672, 0.0587], ["Ga", 0.8338, 0.5005, 0.0567], ["Ga", 0.0002, 0.8327, 0.0567], ["Ga", 0.0027, 0.3367, 0.0578], ["N", 0.0, 0.5, 0.0718], ["N", 0.1667, 0.8333, 0.0718], ["N", 0.0, 0.0, 0.0718], ["N", 0.1667, 0.3333, 0.0718], ["N", 0.3333, 0.6667, 0.0718], ["N", 0.3333, 0.1667, 0.0718], ["N", 0.5, 0.5, 0.0718], ["N", 0.6667, 0.8333, 0.0718], ["N", 0.5, 0.0, 0.0718], ["N", 0.6667, 0.3333, 0.0718], ["N", 0.8333, 0.6667, 0.0718], ["N", 0.8333, 0.1667, 0.0718], ["Ga", 0.0, 0.5, 0.1152], ["Ga", 0.1667, 0.8333, 0.1152], ["Ga", 0.0, 0.0, 0.1152], ["Ga", 0.1667, 0.3333, 0.1152], ["Ga", 0.3333, 0.6667, 0.1152], ["Ga", 0.3333, 0.1667, 0.1152], ["Ga", 0.5, 0.5, 0.1152], ["Ga", 0.6667, 0.8333, 0.1152], ["Ga", 0.5, 0.0, 0.1152], ["Ga", 0.6667, 0.3333, 0.1152], ["Ga", 0.8333, 0.6667, 0.1152], ["Ga", 0.8333, 0.1667, 0.1152], ["N", 0.1667, 0.6667, 0.1294], ["N", 0.3333, 1.0, 0.1294], ["N", 0.1667, 0.1667, 0.1294], ["N", 0.3333, 0.5, 0.1294], ["N", 0.5, 0.8333, 0.1294], ["N", 0.5, 0.3333, 0.1294], ["N", 0.6667, 0.6667, 0.1294], ["N", 0.8333, 1.0, 0.1294], ["N", 0.6667, 0.1667, 0.1294], ["N", 0.8333, 0.5, 0.1294], ["N", 0.0, 0.8333, 0.1294], ["N", 1.0, 0.3333, 0.1294], ["Ga", 0.1667, 0.6667, 0.1728], ["Ga", 0.3333, 1.0, 0.1728], ["Ga", 0.1667, 0.1667, 0.1728], ["Ga", 0.3333, 0.5, 0.1728], ["Ga", 0.5, 0.8333, 0.1728], ["Ga", 0.5, 0.3333, 0.1728], ["Ga", 0.6667, 0.6667, 0.1728], ["Ga", 0.8333, 1.0, 0.1728], ["Ga", 0.6667, 0.1667, 0.1728], ["Ga", 0.8333, 0.5, 0.1728], ["Ga", 0.0, 0.8333, 0.1728], ["Ga", 1.0, 0.3333, 0.1728], ["N", 0.0, 0.5, 0.187], ["N", 0.1667, 0.8333, 0.187], ["N", 0.0, 0.0, 0.187], ["N", 0.1667, 0.3333, 0.187], ["N", 0.3333, 0.6667, 0.187], ["N", 0.3333, 0.1667, 0.187], ["N", 0.5, 0.5, 0.187], ["N", 0.6667, 0.8333, 0.187], ["N", 0.5, 0.0, 0.187], ["N", 0.6667, 0.3333, 0.187], ["N", 0.8333, 0.6667, 0.187], ["N", 0.8333, 0.1667, 0.187], ["Ga", 0.0, 0.5, 0.2304], ["Ga", 0.1667, 0.8333, 0.2304], ["Ga", 0.0, 0.0, 0.2304], ["Ga", 0.1667, 0.3333, 0.2304], ["Ga", 0.3333, 0.6667, 0.2304], ["Ga", 0.3333, 0.1667, 0.2304], ["Ga", 0.5, 0.5, 0.2304], ["Ga", 0.6667, 0.8333, 0.2304], ["Ga", 0.5, 0.0, 0.2304], ["Ga", 0.6667, 0.3333, 0.2304], ["Ga", 0.8333, 0.6667, 0.2304], ["Ga", 0.8333, 0.1667, 0.2304], ["N", 0.1667, 0.6667, 0.2446], ["N", 0.3333, 1.0, 0.2446], ["N", 0.1667, 0.1667, 0.2446], ["N", 0.3333, 0.5, 0.2446], ["N", 0.5, 0.8333, 0.2446], ["N", 0.5, 0.3333, 0.2446], ["N", 0.6667, 0.6667, 0.2446], ["N", 0.8333, 1.0, 0.2446], ["N", 0.6667, 0.1667, 0.2446], ["N", 0.8333, 0.5, 0.2446], ["N", 0.0, 0.8333, 0.2446], ["N", 1.0, 0.3333, 0.2446], ["H", 0.3333, 1.0, 0.2672], ["H", 0.1667, 0.1667, 0.2672], ["H", 0.3333, 0.5, 0.2672], ["H", 0.5, 0.8333, 0.2672], ["H", 0.6667, 0.6667, 0.2672], ["H", 0.6667, 0.1667, 0.2672], ["H", 0.8333, 0.5, 0.2672], ["H", 0.0, 0.8333, 0.2672], ["H", 1.0, 0.3333, 0.2672], ["O", 0.3196, 0.1372, 0.8522], ["O", 0.9831, 0.4285, 0.8402], ["Y", 0.6581, 0.1541, 0.6856], ["O", 0.6471, 0.2395, 0.8511], ["Y", 0.5755, 0.2969, 0.7512], ["O", 0.9825, 0.9109, 0.8425], ["O", 0.3176, 0.1791, 0.9603], ["O", 0.6932, 0.0081, 0.7188], ["O", 0.6767, 0.4828, 0.7135], ["O", 0.4816, 0.0109, 0.9078], ["O", 0.4462, 0.2648, 0.9085], ["Y", 0.8534, 0.206, 0.7501], ["O", 0.4299, 0.8616, 0.7654], ["O", 0.0675, 0.4573, 0.899], ["Y", 0.1131, 0.6314, 0.8682], ["Y", 0.9298, 0.0515, 0.812], ["O", 0.4842, 0.1517, 0.7119], ["Y", 0.6549, 0.6085, 0.8088], ["O", 0.8661, 0.6554, 0.6634], ["Hf", 0.8099, 0.2833, 0.8206], ["O", 0.3656, 0.328, 0.7262], ["O", 0.6057, 0.8484, 0.9027], ["Hf", 0.2106, 0.6852, 0.7425], ["O", 0.2766, 0.5967, 0.8417], ["O", 0.2552, 0.3294, 0.7834], ["O", 0.3509, 0.1545, 0.6623], ["Hf", 0.3278, 0.9856, 0.6897], ["O", 0.8429, 0.7538, 0.7775], ["O", 0.1408, 0.1923, 0.9008], ["Hf", 0.1938, 0.5384, 0.9336], ["O", 0.8195, 0.1284, 0.8418], ["Hf", 0.7553, 0.6683, 0.7375], ["Y", 0.6325, 0.0364, 0.8737], ["Hf", 0.1601, 0.4852, 0.6841], ["O", 0.724, 0.2773, 0.7814], ["O", 0.9634, 0.6678, 0.893], ["Hf", 0.0307, 0.8079, 0.8031], ["O", 0.9758, 0.9678, 0.9582], ["Y", 0.6651, 0.4669, 0.9336], ["O", 0.9592, 0.2658, 0.7929], ["Y", 0.1859, 0.141, 0.7433], ["O", 0.9926, 0.485, 0.6626], ["Y", 0.4812, 0.3593, 0.6849], ["O", 0.8282, 0.1303, 0.9029], ["O", 0.4974, 0.8667, 0.8454], ["Hf", 0.4772, 0.8488, 0.9347], ["O", 0.3462, 0.4922, 0.9066], ["O", 0.3085, 0.5709, 0.7168], ["O", 0.1837, 0.3643, 0.9573], ["Y", 0.1578, 0.4231, 0.811], ["Hf", 0.6024, 0.8606, 0.7592], ["Hf", 0.5265, 0.3134, 0.8655], ["O", 0.1645, 0.9741, 0.7137], ["O", 0.12, 0.2131, 0.8384], ["Hf", 0.2984, 0.2097, 0.8106], ["O", 0.0491, 0.5432, 0.9586], ["O", 0.6012, 0.5041, 0.7658], ["O", 0.5884, 0.7093, 0.7298], ["Y", 0.4605, 0.6769, 0.8719], ["O", 0.6596, 0.7035, 0.8526], ["O", 0.4787, 0.9974, 0.9623], ["Hf", 0.9975, 0.8309, 0.6877], ["O", 0.3262, 0.8209, 0.7104], ["O", 0.9195, 0.8823, 0.8975], ["O", 0.3557, 0.6812, 0.9613], ["Y", 0.3458, 0.7828, 0.8104], ["O", 0.6829, 0.3488, 0.6641], ["Hf", 0.1319, 0.0438, 0.8742], ["O", 0.5387, 0.7042, 0.7891], ["O", 0.7689, 0.0094, 0.7785], ["O", 0.2065, 0.8814, 0.9592], ["Y", 0.4846, 0.7473, 0.6877], ["Hf", 0.314, 0.3293, 0.9304], ["O", 0.052, 0.5233, 0.7185], ["O", 0.203, 0.9692, 0.9051], ["O", 0.246, 0.5821, 0.7761], ["Hf", 0.8579, 0.0192, 0.6914], ["O", 0.9822, 0.9806, 0.663], ["Hf", 0.3631, 0.0553, 0.9347], ["O", 0.48, 0.9735, 0.663], ["O", 0.3027, 0.7151, 0.9062], ["O", 0.1624, 0.8515, 0.6619], ["O", 0.8394, 0.1572, 0.6638], ["O", 0.6499, 0.8764, 0.9602], ["Y", 0.8209, 0.9635, 0.9274], ["O", 0.3835, 0.1719, 0.777], ["O", 0.4956, 0.5407, 0.6636], ["O", 0.4805, 0.388, 0.8288], ["Y", 0.0041, 0.2662, 0.8776], ["O", 0.8659, 0.6452, 0.8282], ["O", 0.9955, 0.1529, 0.7239], ["Y", 0.4, 0.5114, 0.7537], ["O", 0.1267, 0.7568, 0.7721], ["O", 0.4894, 0.4681, 0.9566], ["Hf", 0.8602, 0.4947, 0.6949], ["O", 0.1071, 0.0263, 0.791], ["O", 0.8533, 0.8538, 0.7131], ["Hf", 0.8363, 0.7122, 0.8679], ["O", 0.6623, 0.3122, 0.9593], ["O", 0.6845, 0.8645, 0.6644], ["O", 0.2978, 0.6441, 0.6598], ["O", 0.8226, 0.6528, 0.9573], ["O", 0.6736, 0.4974, 0.883], ["O", 0.1627, 0.332, 0.6636], ["Y", 0.0165, 0.8036, 0.9334], ["O", 0.9337, 0.6749, 0.7195], ["O", 0.7817, 0.3126, 0.7191], ["O", 0.1666, 0.7934, 0.8317]]}, "structure_after_r2scan": {"lattice_angstrom": [[9.567, 5.524, 0.0], [-9.567, 5.524, 0.0], [0.0, 0.0, 45.097]], "sites_fractional": [["Ga", 0.9972, 0.4967, 0.6213], ["Ga", 0.1653, 0.8325, 0.6211], ["Ga", 0.9998, 0.998, 0.6217], ["Ga", 0.1671, 0.3302, 0.6229], ["Ga", 0.3272, 0.6615, 0.6194], ["Ga", 0.3337, 0.1629, 0.6222], ["Ga", 0.4997, 0.51, 0.6235], ["Ga", 0.6725, 0.8369, 0.6235], ["Ga", 0.4956, 0.9928, 0.6216], ["Ga", 0.6683, 0.3354, 0.6226], ["Ga", 0.8353, 0.6629, 0.623], ["Ga", 0.8373, 0.1662, 0.6226], ["N", 0.162, 0.6652, 0.6072], ["N", 0.3332, 0.9974, 0.6071], ["N", 0.1672, 0.1641, 0.6085], ["N", 0.3308, 0.4968, 0.607], ["N", 0.5004, 0.8286, 0.6082], ["N", 0.5007, 0.3378, 0.6096], ["N", 0.6716, 0.6698, 0.609], ["N", 0.8354, 0.001, 0.6076], ["N", 0.6659, 0.1644, 0.6095], ["N", 0.8326, 0.4977, 0.6073], ["N", 0.9983, 0.8315, 0.6077], ["N", 0.0008, 0.3317, 0.6078], ["Ga", 0.1656, 0.6666, 0.5642], ["Ga", 0.3333, 0.9998, 0.5643], ["Ga", 0.1667, 0.1665, 0.565], ["Ga", 0.3331, 0.4988, 0.5644], ["Ga", 0.5007, 0.8329, 0.5647], ["Ga", 0.5002, 0.3346, 0.5656], ["Ga", 0.6676, 0.6673, 0.5654], ["Ga", 0.8335, 0.0, 0.5647], ["Ga", 0.6668, 0.1666, 0.5653], ["Ga", 0.8332, 0.5, 0.5645], ["Ga", 0.9993, 0.8329, 0.5646], ["Ga", 0.0003, 0.333, 0.5648], ["N", 0.0, 0.5, 0.5504], ["N", 0.1667, 0.8333, 0.5504], ["N", 0.0, 0.0, 0.5504], ["N", 0.1667, 0.3333, 0.5504], ["N", 0.3333, 0.6667, 0.5504], ["N", 0.3333, 0.1667, 0.5504], ["N", 0.5, 0.5, 0.5504], ["N", 0.6667, 0.8333, 0.5504], ["N", 0.5, 0.0, 0.5504], ["N", 0.6667, 0.3333, 0.5504], ["N", 0.8333, 0.6667, 0.5504], ["N", 0.8333, 0.1667, 0.5504], ["Ga", 0.0, 0.5, 0.507], ["Ga", 0.1667, 0.8333, 0.507], ["Ga", 0.0, 0.0, 0.507], ["Ga", 0.1667, 0.3333, 0.507], ["Ga", 0.3333, 0.6667, 0.507], ["Ga", 0.3333, 0.1667, 0.507], ["Ga", 0.5, 0.5, 0.507], ["Ga", 0.6667, 0.8333, 0.507], ["Ga", 0.5, 0.0, 0.507], ["Ga", 0.6667, 0.3333, 0.507], ["Ga", 0.8333, 0.6667, 0.507], ["Ga", 0.8333, 0.1667, 0.507], ["N", 0.1667, 0.6667, 0.4928], ["N", 0.3333, 1.0, 0.4928], ["N", 0.1667, 0.1667, 0.4928], ["N", 0.3333, 0.5, 0.4928], ["N", 0.5, 0.8333, 0.4928], ["N", 0.5, 0.3333, 0.4928], ["N", 0.6667, 0.6667, 0.4928], ["N", 0.8333, 1.0, 0.4928], ["N", 0.6667, 0.1667, 0.4928], ["N", 0.8333, 0.5, 0.4928], ["N", 0.0, 0.8333, 0.4928], ["N", 1.0, 0.3333, 0.4928], ["Ga", 0.1667, 0.6667, 0.4494], ["Ga", 0.3333, 1.0, 0.4494], ["Ga", 0.1667, 0.1667, 0.4494], ["Ga", 0.3333, 0.5, 0.4494], ["Ga", 0.5, 0.8333, 0.4494], ["Ga", 0.5, 0.3333, 0.4494], ["Ga", 0.6667, 0.6667, 0.4494], ["Ga", 0.8333, 1.0, 0.4494], ["Ga", 0.6667, 0.1667, 0.4494], ["Ga", 0.8333, 0.5, 0.4494], ["Ga", 0.0, 0.8333, 0.4494], ["Ga", 1.0, 0.3333, 0.4494], ["N", 0.0, 0.5, 0.4352], ["N", 0.1667, 0.8333, 0.4352], ["N", 0.0, 0.0, 0.4352], ["N", 0.1667, 0.3333, 0.4352], ["N", 0.3333, 0.6667, 0.4352], ["N", 0.3333, 0.1667, 0.4352], ["N", 0.5, 0.5, 0.4352], ["N", 0.6667, 0.8333, 0.4352], ["N", 0.5, 0.0, 0.4352], ["N", 0.6667, 0.3333, 0.4352], ["N", 0.8333, 0.6667, 0.4352], ["N", 0.8333, 0.1667, 0.4352], ["Ga", 0.0, 0.5, 0.3918], ["Ga", 0.1667, 0.8333, 0.3918], ["Ga", 0.0, 0.0, 0.3918], ["Ga", 0.1667, 0.3333, 0.3918], ["Ga", 0.3333, 0.6667, 0.3918], ["Ga", 0.3333, 0.1667, 0.3918], ["Ga", 0.5, 0.5, 0.3918], ["Ga", 0.6667, 0.8333, 0.3918], ["Ga", 0.5, 0.0, 0.3918], ["Ga", 0.6667, 0.3333, 0.3918], ["Ga", 0.8333, 0.6667, 0.3918], ["Ga", 0.8333, 0.1667, 0.3918], ["N", 0.1667, 0.6667, 0.3776], ["N", 0.3333, 1.0, 0.3776], ["N", 0.1667, 0.1667, 0.3776], ["N", 0.3333, 0.5, 0.3776], ["N", 0.5, 0.8333, 0.3776], ["N", 0.5, 0.3333, 0.3776], ["N", 0.6667, 0.6667, 0.3776], ["N", 0.8333, 1.0, 0.3776], ["N", 0.6667, 0.1667, 0.3776], ["N", 0.8333, 0.5, 0.3776], ["N", 0.0, 0.8333, 0.3776], ["N", 1.0, 0.3333, 0.3776], ["H", 0.3333, 1.0, 0.355], ["H", 0.1667, 0.1667, 0.355], ["H", 0.3333, 0.5, 0.355], ["H", 0.5, 0.8333, 0.355], ["H", 0.6667, 0.6667, 0.355], ["H", 0.6667, 0.1667, 0.355], ["H", 0.8333, 0.5, 0.355], ["H", 0.0, 0.8333, 0.355], ["H", 1.0, 0.3333, 0.355], ["Ga", 0.0039, 0.5089, 0.9979], ["Ga", 0.1753, 0.8401, 0.9995], ["Ga", 0.0003, 0.9964, 0.9978], ["Ga", 0.1678, 0.3357, 0.999], ["Ga", 0.3357, 0.6686, 0.002], ["Ga", 0.3326, 0.1707, 0.0012], ["Ga", 0.4986, 0.4971, 0.9973], ["Ga", 0.6624, 0.8362, 0.9995], ["Ga", 0.4976, 0.0, 0.0023], ["Ga", 0.6665, 0.331, 0.9988], ["Ga", 0.8313, 0.6654, 0.9983], ["Ga", 0.8336, 0.1677, 0.0074], ["N", 0.17, 0.6717, 0.0146], ["N", 0.3345, 0.0063, 0.0157], ["N", 0.1619, 0.167, 0.0135], ["N", 0.3345, 0.499, 0.0139], ["N", 0.4998, 0.8353, 0.016], ["N", 0.5018, 0.3352, 0.0143], ["N", 0.6643, 0.668, 0.0123], ["N", 0.8348, 0.9999, 0.014], ["N", 0.6665, 0.166, 0.0151], ["N", 0.8342, 0.5001, 0.0133], ["N", 0.0011, 0.831, 0.0132], ["N", 0.0016, 0.3379, 0.0131], ["Ga", 0.1671, 0.668, 0.0574], ["Ga", 0.3326, 0.0005, 0.0581], ["Ga", 0.1656, 0.1664, 0.057], ["Ga", 0.3345, 0.4998, 0.0572], ["Ga", 0.5, 0.8334, 0.0583], ["Ga", 0.5004, 0.3341, 0.0572], ["Ga", 0.666, 0.666, 0.0563], ["Ga", 0.8338, 0.9979, 0.0579], ["Ga", 0.665, 0.167, 0.0585], ["Ga", 0.8337, 0.5004, 0.0566], ["Ga", 0.0001, 0.8324, 0.0566], ["Ga", 0.0026, 0.3365, 0.0577], ["N", 0.0, 0.5, 0.0718], ["N", 0.1667, 0.8333, 0.0718], ["N", 0.0, 0.0, 0.0718], ["N", 0.1667, 0.3333, 0.0718], ["N", 0.3333, 0.6667, 0.0718], ["N", 0.3333, 0.1667, 0.0718], ["N", 0.5, 0.5, 0.0718], ["N", 0.6667, 0.8333, 0.0718], ["N", 0.5, 0.0, 0.0718], ["N", 0.6667, 0.3333, 0.0718], ["N", 0.8333, 0.6667, 0.0718], ["N", 0.8333, 0.1667, 0.0718], ["Ga", 0.0, 0.5, 0.1152], ["Ga", 0.1667, 0.8333, 0.1152], ["Ga", 0.0, 0.0, 0.1152], ["Ga", 0.1667, 0.3333, 0.1152], ["Ga", 0.3333, 0.6667, 0.1152], ["Ga", 0.3333, 0.1667, 0.1152], ["Ga", 0.5, 0.5, 0.1152], ["Ga", 0.6667, 0.8333, 0.1152], ["Ga", 0.5, 0.0, 0.1152], ["Ga", 0.6667, 0.3333, 0.1152], ["Ga", 0.8333, 0.6667, 0.1152], ["Ga", 0.8333, 0.1667, 0.1152], ["N", 0.1667, 0.6667, 0.1294], ["N", 0.3333, 1.0, 0.1294], ["N", 0.1667, 0.1667, 0.1294], ["N", 0.3333, 0.5, 0.1294], ["N", 0.5, 0.8333, 0.1294], ["N", 0.5, 0.3333, 0.1294], ["N", 0.6667, 0.6667, 0.1294], ["N", 0.8333, 1.0, 0.1294], ["N", 0.6667, 0.1667, 0.1294], ["N", 0.8333, 0.5, 0.1294], ["N", 0.0, 0.8333, 0.1294], ["N", 1.0, 0.3333, 0.1294], ["Ga", 0.1667, 0.6667, 0.1728], ["Ga", 0.3333, 1.0, 0.1728], ["Ga", 0.1667, 0.1667, 0.1728], ["Ga", 0.3333, 0.5, 0.1728], ["Ga", 0.5, 0.8333, 0.1728], ["Ga", 0.5, 0.3333, 0.1728], ["Ga", 0.6667, 0.6667, 0.1728], ["Ga", 0.8333, 1.0, 0.1728], ["Ga", 0.6667, 0.1667, 0.1728], ["Ga", 0.8333, 0.5, 0.1728], ["Ga", 0.0, 0.8333, 0.1728], ["Ga", 1.0, 0.3333, 0.1728], ["N", 0.0, 0.5, 0.187], ["N", 0.1667, 0.8333, 0.187], ["N", 0.0, 0.0, 0.187], ["N", 0.1667, 0.3333, 0.187], ["N", 0.3333, 0.6667, 0.187], ["N", 0.3333, 0.1667, 0.187], ["N", 0.5, 0.5, 0.187], ["N", 0.6667, 0.8333, 0.187], ["N", 0.5, 0.0, 0.187], ["N", 0.6667, 0.3333, 0.187], ["N", 0.8333, 0.6667, 0.187], ["N", 0.8333, 0.1667, 0.187], ["Ga", 0.0, 0.5, 0.2304], ["Ga", 0.1667, 0.8333, 0.2304], ["Ga", 0.0, 0.0, 0.2304], ["Ga", 0.1667, 0.3333, 0.2304], ["Ga", 0.3333, 0.6667, 0.2304], ["Ga", 0.3333, 0.1667, 0.2304], ["Ga", 0.5, 0.5, 0.2304], ["Ga", 0.6667, 0.8333, 0.2304], ["Ga", 0.5, 0.0, 0.2304], ["Ga", 0.6667, 0.3333, 0.2304], ["Ga", 0.8333, 0.6667, 0.2304], ["Ga", 0.8333, 0.1667, 0.2304], ["N", 0.1667, 0.6667, 0.2446], ["N", 0.3333, 1.0, 0.2446], ["N", 0.1667, 0.1667, 0.2446], ["N", 0.3333, 0.5, 0.2446], ["N", 0.5, 0.8333, 0.2446], ["N", 0.5, 0.3333, 0.2446], ["N", 0.6667, 0.6667, 0.2446], ["N", 0.8333, 1.0, 0.2446], ["N", 0.6667, 0.1667, 0.2446], ["N", 0.8333, 0.5, 0.2446], ["N", 0.0, 0.8333, 0.2446], ["N", 1.0, 0.3333, 0.2446], ["H", 0.3333, 1.0, 0.2672], ["H", 0.1667, 0.1667, 0.2672], ["H", 0.3333, 0.5, 0.2672], ["H", 0.5, 0.8333, 0.2672], ["H", 0.6667, 0.6667, 0.2672], ["H", 0.6667, 0.1667, 0.2672], ["H", 0.8333, 0.5, 0.2672], ["H", 0.0, 0.8333, 0.2672], ["H", 1.0, 0.3333, 0.2672], ["O", 0.3173, 0.1308, 0.8525], ["O", 0.979, 0.4179, 0.8407], ["Y", 0.6574, 0.1507, 0.6859], ["O", 0.6443, 0.2308, 0.8512], ["Y", 0.5746, 0.2927, 0.7512], ["O", 0.9818, 0.9018, 0.8424], ["O", 0.3164, 0.1745, 0.9603], ["O", 0.6908, 0.0028, 0.7189], ["O", 0.6764, 0.4796, 0.7136], ["O", 0.4776, 0.0027, 0.9076], ["O", 0.4445, 0.2587, 0.9087], ["Y", 0.8496, 0.1989, 0.7505], ["O", 0.423, 0.8477, 0.7648], ["O", 0.065, 0.4493, 0.8995], ["Y", 0.1102, 0.6224, 0.8685], ["Y", 0.9252, 0.0408, 0.812], ["O", 0.4838, 0.1486, 0.7119], ["Y", 0.6525, 0.6018, 0.8089], ["O", 0.8665, 0.6532, 0.6634], ["Hf", 0.8068, 0.2729, 0.8208], ["O", 0.3661, 0.3226, 0.7268], ["O", 0.6024, 0.8405, 0.9029], ["Hf", 0.2111, 0.6816, 0.7428], ["O", 0.2728, 0.5856, 0.8423], ["O", 0.254, 0.322, 0.7837], ["O", 0.3512, 0.1534, 0.6623], ["Hf", 0.3269, 0.9828, 0.6898], ["O", 0.8408, 0.7514, 0.7779], ["O", 0.1389, 0.1881, 0.9011], ["Hf", 0.1919, 0.5323, 0.9338], ["O", 0.8162, 0.1183, 0.8421], ["Hf", 0.7552, 0.6646, 0.7377], ["Y", 0.6286, 0.0273, 0.8735], ["Hf", 0.1601, 0.4844, 0.6842], ["O", 0.7216, 0.27, 0.7817], ["O", 0.9609, 0.6612, 0.8931], ["Hf", 0.0293, 0.8007, 0.8032], ["O", 0.9741, 0.9648, 0.9581], ["Y", 0.6667, 0.4638, 0.9331], ["O", 0.9555, 0.2549, 0.7933], ["Y", 0.1842, 0.1356, 0.7438], ["O", 0.9925, 0.4827, 0.6625], ["Y", 0.4811, 0.3559, 0.6854], ["O", 0.8232, 0.1232, 0.9031], ["O", 0.4933, 0.8561, 0.8456], ["Hf", 0.4743, 0.8428, 0.9346], ["O", 0.3457, 0.4865, 0.9068], ["O", 0.3081, 0.5671, 0.7171], ["O", 0.1825, 0.3591, 0.9575], ["Y", 0.1541, 0.4129, 0.8113], ["Hf", 0.5989, 0.853, 0.7593], ["Hf", 0.5242, 0.3053, 0.8655], ["O", 0.1633, 0.9712, 0.7137], ["O", 0.1149, 0.2017, 0.839], ["Hf", 0.2976, 0.2022, 0.8107], ["O", 0.0478, 0.5384, 0.9587], ["O", 0.601, 0.4997, 0.7658], ["O", 0.5868, 0.7031, 0.7301], ["Y", 0.458, 0.6679, 0.8722], ["O", 0.6584, 0.6966, 0.8528], ["O", 0.4752, 0.9921, 0.9622], ["Hf", 0.9966, 0.8279, 0.6878], ["O", 0.3234, 0.8167, 0.71], ["O", 0.9165, 0.8769, 0.8971], ["O", 0.3541, 0.6755, 0.9615], ["Y", 0.3433, 0.77, 0.8107], ["O", 0.6828, 0.3455, 0.6642], ["Hf", 0.1288, 0.0398, 0.874], ["O", 0.5338, 0.6961, 0.7893], ["O", 0.7624, 0.0017, 0.779], ["O", 0.2038, 0.8767, 0.9591], ["Y", 0.485, 0.7426, 0.688], ["Hf", 0.3122, 0.3235, 0.9303], ["O", 0.0515, 0.5212, 0.7184], ["O", 0.2002, 0.9651, 0.9049], ["O", 0.2396, 0.5714, 0.7764], ["Hf", 0.8564, 0.0152, 0.6916], ["O", 0.9805, 0.9777, 0.663], ["Hf", 0.3611, 0.0509, 0.9342], ["O", 0.4794, 0.9727, 0.6628], ["O", 0.2999, 0.7077, 0.9063], ["O", 0.1616, 0.8502, 0.6619], ["O", 0.8381, 0.1534, 0.6639], ["O", 0.6481, 0.8729, 0.9603], ["Y", 0.8174, 0.957, 0.9272], ["O", 0.3839, 0.1661, 0.7774], ["O", 0.4953, 0.5375, 0.6638], ["O", 0.4794, 0.3813, 0.829], ["Y", 0.9996, 0.2586, 0.8778], ["O", 0.8633, 0.6366, 0.828], ["O", 0.9929, 0.147, 0.7244], ["Y", 0.3976, 0.5052, 0.7542], ["O", 0.1219, 0.7499, 0.7716], ["O", 0.4899, 0.4644, 0.9565], ["Hf", 0.8602, 0.4914, 0.6951], ["O", 0.1069, 0.0196, 0.7912], ["O", 0.8498, 0.8486, 0.7128], ["Hf", 0.8353, 0.7055, 0.8675], ["O", 0.6612, 0.3093, 0.9593], ["O", 0.6823, 0.8616, 0.6643], ["O", 0.2983, 0.6425, 0.6598], ["O", 0.8213, 0.6499, 0.9573], ["O", 0.6703, 0.4897, 0.8826], ["O", 0.1629, 0.3316, 0.6636], ["Y", 0.0144, 0.8003, 0.933], ["O", 0.9328, 0.6722, 0.7196], ["O", 0.7813, 0.3088, 0.7193], ["O", 0.1641, 0.7817, 0.8313]]}, "definitions": "The barrier for holes is the channel's valence edge less the insulator's, and that for electrons is the insulator's conduction edge less the channel's. By our own rule, the glass's valence edge passes over one filled level for every 20 anions, which in oxides usually puts it 0.2 to 0.7 eV under the highest, and with nitrogen can put it further. Its conduction edge passes over up to as many empty levels that are spread over fewer than ten atoms.", "run_times": ["r²SCAN and HSE06 on the channel's crystal (4 atoms): 11 s on 16 vCPUs (Intel Xeon).", "melt, quench and vibrations of the glass with PET-MAD, 6 runs (99 atoms): 831 to 927 s each on 4 vCPUs (Intel Xeon).", "r²SCAN relaxation of the glass in the DFT code, 6 runs (99 atoms): 112 to 301 s each on 16 vCPUs (AMD EPYC, Intel Xeon).", "levels of the glass in the DFT code, once with HSE06 and twice with dielectric-dependent PBE0, 6 runs (99 atoms): 342 to 863 s each on 16 vCPUs (AMD EPYC, Intel Xeon).", "melt and quench of the insulator on the channel with PET-MAD, 10 runs (276 atoms): 702 to 2,111 s each on 16 vCPUs (AMD EPYC, Intel Xeon).", "r²SCAN relaxation of the stack in the DFT code, 10 runs (366 atoms): 474 to 1,576 s each on 16 vCPUs (AMD EPYC, Intel Xeon)."]}